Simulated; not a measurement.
{"material": "amorphous Al₅₇Zn₁₉Na₁₄Si₁₀ oxide", "nominal_atomic_percent": {"Al": 24.62, "Na": 6.05, "O": 56.8, "Si": 4.32, "Zn": 8.21}, "how_its_cells_were_made": "The learned potential PET-MAD-S 1.6 cooled 6 melts of about 98 atoms (starting temperature 3400 to 3800 K) at 74 to 83 K/ps, with its pressure corrected to DFT's, to 45% of their starting temperature, and then to 300 K in a few ps. VASP, in r²SCAN+rVV10 without spin, then relaxed each glass's atoms and volume at 0 K. Springs kept the hot anions from pairing. So fast a quench leaves more disorder than a real glass has, and the composition may really crystallise or unmix.", "cell": "Number 5 of 6. One cell's values scatter about the glass's.", "atoms_in_the_cell": {"Al": 24, "Na": 6, "O": 55, "Si": 4, "Zn": 8}, "structure": {"method": "A learned potential's quench, last relaxed in r²SCAN+rVV10 by our DFT code.", "cubic_cell_side_angstrom": 10.371, "positions_angstrom": {"Al": [[8.13, 7.24, 5.13], [6.61, 8.24, 2.87], [8.89, 10.02, 5.88], [1.69, 3.69, 5.66], [6.89, 1.56, 4.74], [6.01, 3.25, 1.96], [8.65, 8.56, 0.57], [3.21, 2.86, 3.05], [3.78, 1.11, 5.67], [7.58, 3.04, 7.79], [6.38, 8.5, 8.87], [0.25, 5.83, 3.35], [2.43, 10.34, 3.09], [0.85, 1.8, 1.54], [9.17, 3.69, 1.3], [2.13, 7.45, 2.17], [3.34, 2.55, 8.03], [2.31, 6.59, 5.14], [1.8, 9.64, 6.15], [3.72, 10.14, 8.87], [6.06, 0.85, 7.17], [4.58, 5.93, 2.99], [4.73, 0.1, 1.54], [5.36, 2.21, 9.97]], "Na": [[8.43, 3.96, 4.72], [0.12, 4.34, 8.24], [2.98, 4.52, 0.43], [9.27, 8.09, 8.04], [9.96, 8.92, 3.33], [7.86, 0.8, 2.12]], "O": [[5.3, 9.72, 8.02], [3.93, 6.87, 4.37], [0.85, 0.71, 2.99], [7.13, 7.42, 7.67], [5.83, 1.47, 1.13], [9.62, 4.49, 2.78], [6.55, 1.89, 8.72], [7.12, 2.51, 6.2], [9.06, 6.73, 3.71], [4.52, 9.54, 0.06], [10.32, 9.08, 0.46], [1.44, 5.07, 4.49], [2.94, 10.02, 4.76], [7.46, 4.21, 1.26], [1.9, 7.92, 6.36], [6.18, 6.53, 2.53], [2.89, 2.52, 4.8], [8.77, 6.78, 0.51], [9.5, 2.03, 1.32], [1.33, 7.34, 3.73], [9.14, 2.47, 8.29], [0.82, 6.43, 1.46], [5.21, 5.72, 6.98], [1.43, 0.94, 0.17], [6.72, 8.16, 4.63], [8.41, 0.62, 4.46], [5.24, 3.79, 0.35], [7.76, 9.33, 9.65], [0.02, 3.03, 5.53], [7.68, 5.7, 5.89], [7.71, 0.07, 7.09], [1.78, 2.89, 7.33], [9.24, 8.35, 5.83], [3.47, 6.68, 8.79], [5.5, 0.49, 5.3], [1.89, 3.14, 1.98], [4.6, 2.05, 6.93], [3.64, 1.16, 2.55], [3.52, 6.48, 1.65], [2.19, 9.18, 9.27], [3.84, 1.52, 9.39], [6.79, 2.58, 3.37], [6.0, 7.15, 9.99], [3.77, 4.13, 8.61], [0.35, 6.62, 9.06], [10.06, 4.53, 0.04], [10.35, 10.31, 8.52], [2.88, 0.24, 7.16], [5.28, 9.34, 2.75], [2.66, 5.34, 6.54], [2.54, 9.08, 1.95], [7.25, 4.73, 8.3], [0.29, 0.18, 5.88], [4.53, 4.1, 2.88], [7.99, 8.91, 2.1]], "Si": [[0.87, 9.99, 9.85], [6.79, 5.91, 7.22], [10.24, 6.13, 0.14], [3.79, 5.47, 7.74]], "Zn": [[10.23, 1.59, 4.36], [1.84, 7.52, 8.26], [4.23, 7.58, 0.18], [0.24, 1.69, 7.28], [6.43, 5.29, 10.17], [4.82, 8.81, 4.66], [8.5, 0.64, 8.86], [8.01, 5.86, 2.3]]}}, "density": {"method": "The volume that VASP's r²SCAN+rVV10 gave after the learned potential's quench.", "known_error": "It was 4% from the measured density (root mean square) in 45 oxide glasses and dense films.", "g_per_cm3": 3.43}, "thermal_conductivity": {"method": "Calculated by the harmonic theory of Allen and Feldman, in r²SCAN+rVV10 without spin, by our plane-wave PAW DFT code. That relaxed the cell's atoms again at its volume, to 0.003 eV/Å, and found its force constants by perturbation theory, at 500 eV and Γ. They were interpolated to 4×4×4 wavevectors, with the long-ranged forces of the Born charges. A mode's diffusivity sums its couplings to the others by the heat flux, and we gave that sum's delta function a Gaussian's standard deviation of 1.4 meV, which is four spacings of the lower half of the modes. The modes have Bose–Einstein statistics, and the structure is frozen at every temperature. Anharmonicity, the long free paths of sound waves, any electrons' heat and a film's interfaces are left out.", "known_error": "It usually reads low, and it failed its check on films. For about 55 bulk oxide glasses at room temperature, it gave a median 0.8 of the measured value, and 0.65 to 1.1 for eight in ten. About a quarter of those were measured as diffusivities, which we multiplied by our own heat capacities. For 19 oxide and nitride films the median was 0.8 too, but that range was 0.5 to 1.6, and it predicted the changes between one laboratory's films no better than assuming none. In–Zn and In–Ga–Zn oxides read 0.45 to 0.75, and no oxide of Hf or Zr could be checked. Other temperatures are nearly unchecked, and the cold values can be much lower still, as Si₃N₄'s was at 100 K.", "at_300_k_w_per_m_k": 1.04, "along_x_y_and_z_at_300_k_w_per_m_k": [1.07, 1.07, 0.975], "by_temperature_w_per_m_k": {"100 K": 0.472, "150 K": 0.687, "200 K": 0.843, "250 K": 0.955, "300 K": 1.04, "400 K": 1.14, "500 K": 1.2, "600 K": 1.24}}, "dielectric_response": {"method": "Perturbation theory in r²SCAN+rVV10 by our DFT code, on a shifted 2×2×2 mesh, with the ions' part from the harmonic modes at Γ. One soft mode can dominate that part in a cell.", "known_error": "These weren't themselves checked against measurements. In 356 oxide cells both constants were a median 2% above those of a method in VASP, whose static constant erred by about 25% against measured oxides. That one was 1.6 to 1.8 times too high for five of nine films with much La or Zr, and only 0.4 to 0.6 of the four highest measured constants, those of Nb₂O₅, SrTa₂O₆, LaLuO₃ and a bismuth borate.", "electronic_dielectric_constant": 2.83, "static_dielectric_constant": 7.92, "mean_born_charges_e": {"Al": 2.68, "Na": 1.1, "O": -1.81, "Si": 3.12, "Zn": 2.05}}, "run_times": ["r²SCAN+rVV10 relaxation, perturbation theory with a field and Allen–Feldman sums in our DFT code (97 atoms): 344 s on 16 vCPUs (AMD EPYC)."]}